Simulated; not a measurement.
{"material": "amorphous SiO₂/largely crystalline HfO₂ with an oxide layer of 75% Mo and 25% Ta", "family": "dipole layers between amorphous silica and largely crystalline hafnia", "design": {"dopant": "Ta", "codopant": "Mo", "share": 75}, "added_cations_1e14_per_cm2": {"Mo": 5.44, "Ta": 1.81}, "method": "Learned potentials made this structure. NEP89 quenched the two films, and PET-MAD relaxed them, and then, with every mass set to 25 u, melted the middle of the stack at 5000 K, held it at 3200 K for 4.5 ps, cooled it to 1400 K in 9 ps and then to 100 K, and relaxed it. r²SCAN at 500 eV (PAW, Γ point, dipole correction) then relaxed it for up to 12 steps, towards 0.12 eV/Å. Atoms tagged 0 stayed where the potentials put them, and those tagged 2 moved as one body. The undoped stacks' and crystalline oxides' values were calculated beforehand in the DFT code, with the same PAW files. A threshold shift is the vacuum step of a blank, which is the same stack with a layer of HfO₂, less this stack's.", "check_against_measurements": "This method missed its check: for six elements, differences between mean shifts were 0.32 V off, where 0.25 was allowed and predicting no change gives 0.44. That supports a large change's direction, and not its size. The other quantities are unchecked. No measured shift was compared for Mo.", "limits": "There is no silicon channel, gate metal or fixed charge, and the layer was put at the interface by hand. The potentials have no explicit long-range electrostatics. PET-MAD's energies favour large dipoles more than r²SCAN's do, so it probably exaggerates differences between layers. The slab's free faces can set its gap. The melt's height is fixed by an assumed volume for each oxide, which the added thickness mostly repeats.", "note": "This is one small glass. Its step scatters from glass to glass by 0.6 to 1.2 V, depending on the layer, so only the mean of many is a prediction. A state's shares are as the DFT code divides it among the atoms, and another division would give other shares.", "zero_of_the_shifts": "The blank only adds HfO₂ to HfO₂, which should shift nothing, yet its vacuum step lies 0.26 ± 0.05 V from that of the stack with no layer, for an unknown cause. So the zero of these shifts is unsure by about that much, and those from the blank were mostly more negative than the measured ones.", "threshold_shift_of_all_cells_V": {"mean": -0.42, "standard_error": 0.08, "cells": 127, "mean_from_the_stack_with_no_layer": -0.156}, "r2SCAN": {"vacuum_step_hafnia_less_silica_eV": -1.359, "slab_gap_eV": 2.12, "highest_filled_state_shares": {"O": 0.95, "Si": 0.0, "Hf": 0.04, "Mo": 0.0, "Ta": 0.0}, "lowest_empty_state_shares": {"O": 0.36, "Si": 0.0, "Hf": 0.04, "Mo": 0.6, "Ta": 0.0}, "threshold_shift_V": 0.361, "largest_force_left_eV_per_angstrom": 0.099, "dopants": {"Mo": {"effective_coordination_number": 4.07, "oxygen_bond_angstrom": 1.798, "share_of_its_oxygens_on_Si": 0.25, "share_of_its_oxygens_on_Hf": 0.54}, "Ta": {"effective_coordination_number": 5.17, "oxygen_bond_angstrom": 1.965, "share_of_its_oxygens_on_Si": 0.45, "share_of_its_oxygens_on_Hf": 0.45}}, "Si_O_Si_bridges": 42, "oxygens_on_one_Si": 12, "O_O_bonds": 0}, "structure_from_the_learned_potentials": {"cell_angstrom": [10.5, 10.5, 31.0], "elements": "O O Si Si Si Si O Si O O O Si O O O O O O O O Si Si Si Si O O O O O O O Si O O O O O O Si O Si O O O Si Si Si Si O O Si Si Si O O O Si O O O O O O Si Si Si O O O O O O Hf O O O Hf O Hf O O Hf Hf O Hf O O O O Hf O Hf Hf O O O O O O O O O O O O O O O O Hf O O Hf Hf O Hf O O O O Hf Hf Hf O Hf Hf Hf Hf O O O O O O Hf O O O O Hf Hf O O Hf O O O O O O O Mo O O O O O Ta Mo O O O O Mo O O Mo Mo O Mo O Ta O O O", "tags": "0100001111100111010100100100001000100110110110111110111110110001001100001121112222212221222111221122212121111112122221121212122112112221121121211111111111111111111111111111111", "positions_angstrom": [[1.488, 1.186, 7.158], [3.76, 1.552, 10.096], [5.208, 3.607, 6.503], [2.001, 6.512, 8.724], [0.108, 1.765, 7.853], [2.524, 10.424, 6.933], [10.431, 2.817, 11.427], [6.624, 3.704, 11.695], [4.317, 4.367, 10.246], [2.87, 3.047, 12.101], [5.896, 7.353, 11.38], [10.142, 4.735, 8.153], [2.964, 9.984, 8.451], [8.965, 8.084, 10.624], [4.56, 9.433, 10.301], [1.05, 0.555, 11.929], [0.076, 7.246, 5.359], [2.263, 5.803, 22.087], [6.92, 10.474, 6.371], [3.915, 5.458, 16.58], [5.449, 0.636, 6.705], [6.545, 5.991, 6.644], [4.323, 8.248, 13.67], [3.738, 6.014, 6.368], [5.057, 3.62, 8.119], [5.133, 9.384, 12.835], [7.717, 6.801, 5.888], [5.443, 2.107, 6.026], [2.614, 6.814, 5.535], [1.752, 9.341, 6.001], [2.349, 7.079, 10.197], [5.653, 4.68, 9.182], [9.348, 0.839, 7.344], [1.266, 7.563, 7.727], [7.017, 9.778, 11.021], [9.539, 5.99, 7.332], [3.376, 6.123, 7.952], [9.971, 8.361, 13.71], [9.273, 3.885, 11.049], [9.103, 8.836, 6.474], [2.748, 3.049, 13.708], [0.547, 1.576, 9.372], [10.342, 3.314, 7.373], [8.077, 3.058, 11.833], [6.404, 6.566, 12.752], [9.23, 7.217, 6.288], [4.053, 2.9, 10.98], [5.677, 8.98, 11.363], [0.747, 8.607, 11.668], [9.284, 4.197, 9.44], [0.062, 1.298, 10.872], [4.172, 0.146, 9.33], [2.349, 0.55, 15.536], [6.322, 4.965, 12.643], [0.905, 6.279, 12.324], [9.226, 5.357, 11.679], [1.879, 7.412, 11.719], [7.96, 9.428, 8.568], [4.421, 8.066, 19.666], [9.3, 0.275, 10.626], [6.523, 4.466, 6.077], [3.907, 4.44, 5.94], [3.986, 0.092, 6.185], [8.356, 9.535, 10.161], [1.427, 7.761, 6.111], [8.323, 10.082, 7.142], [7.888, 7.094, 13.052], [3.608, 0.353, 16.582], [5.176, 6.732, 6.177], [1.083, 5.178, 8.764], [6.45, 5.825, 8.295], [5.37, 0.556, 8.324], [7.564, 1.902, 21.534], [5.539, 10.454, 18.033], [7.506, 4.336, 23.819], [1.729, 9.866, 14.554], [7.671, 7.35, 21.538], [6.5, 4.834, 15.559], [7.507, 8.116, 25.198], [0.512, 6.87, 23.616], [4.007, 4.341, 23.828], [5.758, 5.452, 24.102], [4.005, 8.119, 25.203], [9.288, 3.032, 21.623], [5.757, 0.208, 24.11], [0.507, 4.34, 23.828], [9.257, 1.571, 25.59], [5.638, 0.414, 21.981], [2.256, 1.575, 25.598], [4.007, 2.871, 25.222], [5.757, 1.573, 25.588], [0.511, 1.713, 21.501], [0.638, 7.111, 21.494], [4.094, 0.531, 19.945], [2.257, 9.268, 25.634], [2.257, 4.02, 25.641], [5.803, 2.978, 21.724], [7.468, 5.685, 20.404], [9.253, 4.016, 25.64], [0.51, 9.594, 23.818], [3.999, 1.622, 23.635], [5.764, 8.179, 21.774], [2.255, 6.825, 25.581], [6.566, 9.83, 15.515], [7.505, 1.618, 23.633], [0.502, 0.533, 19.902], [3.246, 5.602, 19.748], [2.343, 2.703, 18.29], [9.292, 0.499, 21.902], [3.93, 6.766, 18.222], [5.382, 7.854, 17.13], [3.995, 6.87, 23.617], [0.114, 1.511, 18.066], [0.509, 8.118, 25.203], [5.759, 9.264, 25.63], [2.257, 0.214, 24.116], [7.507, 9.59, 23.812], [5.31, 6.973, 13.895], [0.738, 5.474, 20.053], [4.005, 9.595, 23.818], [3.8, 7.105, 21.495], [0.507, 2.871, 25.222], [5.762, 9.635, 20.278], [9.258, 6.821, 25.57], [9.179, 9.84, 20.027], [9.257, 5.451, 24.102], [2.256, 5.458, 24.107], [4.013, 1.755, 21.551], [5.351, 5.475, 21.694], [5.76, 4.017, 25.64], [7.499, 8.554, 19.884], [9.217, 0.21, 18.189], [5.755, 6.824, 25.568], [0.509, 1.623, 23.635], [7.507, 2.869, 25.218], [2.211, 3.097, 21.309], [9.382, 5.775, 21.917], [9.256, 9.261, 25.628], [2.269, 0.717, 22.061], [9.279, 4.602, 20.23], [9.258, 0.208, 24.111], [9.394, 8.358, 21.683], [7.505, 6.864, 23.614], [4.12, 1.636, 18.27], [3.07, 7.786, 12.744], [9.339, 4.959, 14.772], [6.806, 4.276, 10.186], [1.381, 3.703, 14.299], [3.973, 8.873, 15.112], [7.4, 0.514, 20.146], [9.368, 5.728, 18.398], [5.241, 9.49, 16.469], [0.21, 3.124, 19.526], [10.015, 7.902, 16.756], [2.857, 1.606, 14.422], [5.446, 2.609, 11.801], [4.327, 3.131, 19.78], [2.107, 4.045, 19.726], [4.96, 4.249, 15.83], [1.166, 0.916, 16.517], [7.431, 3.341, 19.855], [9.909, 2.965, 16.68], [5.106, 2.808, 16.902], [0.146, 6.976, 17.991], [0.842, 5.363, 16.684], [10.452, 8.065, 19.477], [5.956, 4.435, 20.285], [0.095, 4.207, 15.593], [5.492, 5.221, 18.778], [0.395, 9.887, 13.311], [2.051, 7.242, 17.901], [9.607, 7.148, 12.162], [2.227, 8.267, 21.448], [9.719, 0.473, 13.803], [4.077, 3.864, 14.253]]}, "structure_after_r2SCAN": {"cell_angstrom": [10.5, 10.5, 31.0], "elements": "O O Si Si Si Si O Si O O O Si O O O O O O O O Si Si Si Si O O O O O O O Si O O O O O O Si O Si O O O Si Si Si Si O O Si Si Si O O O Si O O O O O O Si Si Si O O O O O O Hf O O O Hf O Hf O O Hf Hf O Hf O O O O Hf O Hf Hf O O O O O O O O O O O O O O O O Hf O O Hf Hf O Hf O O O O Hf Hf Hf O Hf Hf Hf Hf O O O O O O Hf O O O O Hf Hf O O Hf O O O O O O O Mo O O O O O Ta Mo O O O O Mo O O Mo Mo O Mo O Ta O O O", "tags": "0100001111100111010100100100001000100110110110111110111110110001001100001121112222212221222111221122212121111112122221121212122112112221121121211111111111111111111111111111111", "positions_angstrom": [[1.488, 1.186, 7.158], [3.764, 1.564, 10.095], [5.208, 3.607, 6.503], [2.001, 6.512, 8.724], [0.108, 1.765, 7.853], [2.524, 10.424, 6.933], [10.434, 2.824, 11.44], [6.632, 3.725, 11.689], [4.328, 4.403, 10.231], [2.88, 3.163, 12.06], [5.901, 7.378, 11.357], [10.142, 4.735, 8.153], [2.964, 9.984, 8.451], [8.977, 8.098, 10.647], [4.555, 9.445, 10.308], [1.099, 0.576, 11.888], [0.076, 7.246, 5.359], [2.265, 6.289, 21.934], [6.92, 10.474, 6.371], [4.0, 5.868, 16.376], [5.449, 0.636, 6.705], [6.545, 5.991, 6.644], [4.339, 8.32, 13.669], [3.738, 6.014, 6.368], [5.057, 3.62, 8.119], [5.185, 9.418, 12.824], [7.717, 6.801, 5.888], [5.443, 2.107, 6.026], [2.614, 6.814, 5.535], [1.752, 9.341, 6.001], [2.337, 7.089, 10.198], [5.653, 4.68, 9.182], [9.348, 0.839, 7.344], [1.266, 7.563, 7.727], [7.029, 9.802, 10.998], [9.539, 5.99, 7.332], [3.376, 6.123, 7.952], [9.999, 8.425, 13.709], [9.287, 3.906, 11.057], [9.103, 8.836, 6.474], [2.822, 3.228, 13.665], [0.551, 1.606, 9.37], [10.342, 3.314, 7.373], [8.088, 3.096, 11.854], [6.404, 6.605, 12.732], [9.23, 7.217, 6.288], [4.061, 2.928, 10.954], [5.694, 9.004, 11.348], [0.748, 8.648, 11.647], [9.29, 4.202, 9.446], [0.075, 1.312, 10.867], [4.172, 0.146, 9.33], [2.333, 0.725, 15.454], [6.335, 5.005, 12.614], [0.938, 6.338, 12.371], [9.262, 5.385, 11.672], [1.89, 7.464, 11.721], [7.96, 9.428, 8.568], [4.437, 8.449, 19.5], [9.319, 0.282, 10.62], [6.523, 4.466, 6.077], [3.907, 4.44, 5.94], [3.986, 0.092, 6.185], [8.373, 9.539, 10.156], [1.427, 7.761, 6.111], [8.323, 10.082, 7.142], [7.879, 7.148, 13.052], [3.606, 0.571, 16.488], [5.176, 6.732, 6.177], [1.083, 5.178, 8.764], [6.45, 5.825, 8.295], [5.37, 0.556, 8.324], [7.552, 2.346, 21.377], [5.556, 10.814, 17.931], [7.496, 4.837, 23.668], [1.756, 9.982, 14.537], [7.673, 7.788, 21.382], [6.612, 5.076, 15.485], [7.497, 8.618, 25.047], [0.502, 7.371, 23.466], [3.997, 4.843, 23.678], [5.748, 5.954, 23.952], [3.995, 8.621, 25.053], [9.284, 3.487, 21.456], [5.747, 0.709, 23.96], [0.497, 4.842, 23.678], [9.247, 2.072, 25.44], [5.645, 0.897, 21.828], [2.246, 2.077, 25.447], [3.997, 3.373, 25.071], [5.747, 2.074, 25.438], [0.488, 2.169, 21.355], [0.638, 7.561, 21.334], [4.062, 0.907, 19.832], [2.247, 9.769, 25.484], [2.247, 4.521, 25.491], [5.776, 3.441, 21.552], [7.448, 6.111, 20.261], [9.243, 4.517, 25.489], [0.5, 10.096, 23.668], [3.989, 2.124, 23.484], [5.759, 8.638, 21.626], [2.245, 7.327, 25.431], [6.588, 10.158, 15.414], [7.495, 2.119, 23.482], [0.478, 0.968, 19.772], [3.225, 5.967, 19.555], [2.29, 2.958, 18.13], [9.27, 0.968, 21.765], [3.952, 7.135, 18.068], [5.541, 8.18, 17.087], [3.985, 7.372, 23.467], [0.12, 1.879, 17.904], [0.499, 8.619, 25.052], [5.749, 9.765, 25.479], [2.247, 0.715, 23.965], [7.497, 10.092, 23.661], [5.288, 7.003, 13.865], [0.733, 5.89, 19.912], [3.995, 10.096, 23.668], [3.79, 7.57, 21.34], [0.497, 3.372, 25.072], [5.764, 10.065, 20.123], [9.248, 7.322, 25.419], [9.169, 10.272, 19.878], [9.247, 5.953, 23.951], [2.246, 5.959, 23.956], [3.988, 2.191, 21.387], [5.334, 5.939, 21.523], [5.75, 4.519, 25.49], [7.5, 8.981, 19.736], [9.219, 0.584, 18.034], [5.745, 7.325, 25.418], [0.499, 2.124, 23.485], [7.497, 3.37, 25.068], [2.168, 3.56, 21.133], [9.371, 6.244, 21.753], [9.246, 9.762, 25.477], [2.251, 1.188, 21.907], [9.27, 5.046, 20.062], [9.248, 0.709, 23.961], [9.393, 8.812, 21.532], [7.495, 7.366, 23.464], [4.09, 1.947, 18.124], [3.069, 7.887, 12.745], [9.622, 5.5, 14.702], [6.815, 4.262, 10.169], [1.53, 3.985, 14.307], [4.032, 8.993, 15.097], [7.399, 0.952, 19.995], [9.37, 6.121, 18.235], [5.291, 9.778, 16.385], [0.179, 3.556, 19.314], [10.103, 8.206, 16.574], [2.84, 1.767, 14.33], [5.447, 2.637, 11.786], [4.27, 3.502, 19.615], [2.076, 4.416, 19.504], [5.031, 4.586, 15.721], [1.144, 1.139, 16.407], [7.411, 3.777, 19.701], [9.931, 3.298, 16.464], [5.086, 3.171, 16.83], [0.195, 7.349, 17.874], [0.999, 5.577, 16.802], [10.452, 8.48, 19.316], [5.938, 4.86, 20.143], [0.253, 4.581, 15.545], [5.489, 5.587, 18.605], [0.416, 9.944, 13.285], [2.083, 7.665, 17.749], [9.618, 7.174, 12.199], [2.218, 8.727, 21.234], [9.73, 0.54, 13.718], [4.176, 4.004, 14.186]]}, "run_times": ["melt and quench of 2 cells with the learned potential PET-MAD, 64 runs (175 atoms): 2,414 to 6,155 s each on 4 vCPUs (AMD EPYC, Intel Xeon).", "r²SCAN relaxation, 128 runs (175 atoms): 132 to 1,248 s each on 16 vCPUs (AMD EPYC, Intel Xeon).", "HSE06 single point, 4 runs (175 atoms): 655 to 1,782 s each on 16 vCPUs (AMD EPYC, Intel Xeon)."]}